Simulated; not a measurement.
{"formula": "BiCrBO5", "space_group": "C2/c", "property": "Bader charges", "method": {"name": "r²SCAN+U (U = 1 eV on Cr), with Bader's analysis of the density", "program": "our DFT code", "known_error": "In our tests on over 100 crystals, our DFT code's and VASP's mean charges of an element differed by 0.01 e in the median, and by about 0.3 e at most, in perchlorates, where our DFT code's match a calculation with all the electrons."}, "notes": ["Sites are numbered by element in the order of the structure's list, and are given only where an element's atoms differ by 0.05 e or more.", "A Bader charge is not an oxidation state: in a salt it's usually smaller, and in an alloy it also counts how the atoms share the space.", "Our own script averages the atoms' charges, and gives any maximum of the density on a bond between two like atoms of a non-metal or metalloid to those atoms.", "Electrons between the atoms, as in an electride, count as an atom's unless the density has a maximum there.", "The values leave out spin–orbit coupling.", "The remaining notes are on the crystal's structure and ground state.", "r²SCAN+U can choose the wrong magnetic order, or give one to a crystal that really has none."], "caution": "The crystal's structure or ground state is in some doubt; see the notes after the results.", "values": {"mean_charges_e": {"Bi": 2.1, "Cr": 2.05, "B": 2.41, "O": -1.31}, "charges_of_unlike_sites_e": {"O1": -1.06, "O2": -1.38, "O3": -1.38}, "mean_basin_volumes_Å3": {"Bi": 15.9, "Cr": 6.9, "B": 1.3, "O": 11.7}}, "structure": {"cell": {"a": 6.327, "b": 8.42, "c": 6.712, "beta": 112.48}, "sites": [["Bi", "4e", 0, 0.3434, 0.25], ["Cr", "4a", 0, 0, 0], ["B", "4e", 0, 0.6847, 0.25], ["O", "4e", 0, 0.0704, 0.25], ["O", "8f", 0.0969, 0.216, 0.6215], ["O", "8f", 0.1746, 0.4242, 0.908]], "relaxed_in": "r²SCAN+U (U = 1 eV on Cr)", "starting_structure": "a calculated one from the Alexandria database"}, "ground_state": {"method": "r²SCAN+U", "program": "our DFT code", "energy_above_hull_meV_per_atom": 101, "magnetic_order": "ferromagnetic"}, "notes_on_the_results": {"notes": ["The remaining notes are on the crystal's structure and ground state.", "The crystal comes out as a metal with its U, which suits insulators: a U favours moments, and an order of charges or orbitals that would open a gap can be missed."]}, "run_times": {"this_property": ["Our DFT code, r²SCAN+U single point with Bader charges (16 atoms, 768 k-points, spin-polarised): 55 s on 16 vCPUs (AMD EPYC)."]}}